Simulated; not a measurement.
{"formula": "Th3Bi2N2", "space_group": "C2/m", "property": "band gap", "method": {"name": "HSE06, without phonons or spin–orbit coupling, but for the values that name the coupling", "program": "dft", "known_error": "In our tests HSE06 closed several narrow gaps, of up to 0.3 eV, and an optical one of 0.75 eV. A zero can also be false where the real crystal has a lower symmetry."}, "notes": ["The calculation keeps the crystal's symmetry, so it could miss a gap that needs orbitals or charges to order, or atoms to pair."], "caution": "The crystal's structure or ground state is in some doubt; see the notes after the results.", "structure": {"cell": {"a": 12.863, "b": 4.19, "c": 7.858, "beta": 123.09}, "sites": [["Th", "2a", 0, 0, 0], ["Th", "4i", 0.1951, 0, 0.7717], ["Bi", "4i", 0.4274, 0, 0.6432], ["N", "4i", 0.2041, 0, 0.076]], "relaxed_in": "r²SCAN+rVV10", "starting_structure": "a calculated one from the Alexandria database"}, "values": {"band_gap_eV": 0.0, "band_gap_with_spin_orbit_eV": 0.0}, "ground_state": {"method": "r²SCAN+rVV10", "program": "dft", "energy_above_hull_meV_per_atom": 0, "band_gap_eV": 0.0, "band_gap_with_spin_orbit_eV": 0.0, "magnetic_order": "none"}, "notes_on_the_results": {"notes": ["The valence and conduction bands overlap, by at least 0.14 eV.", "When HSE06 is made self-consistent with spin–orbit coupling, any gap is still under 0.05 eV.", "The remaining notes are on the crystal's structure and ground state.", "The ground state's bands, in r²SCAN+rVV10, touch or overlap only slightly, and that functional can close a real gap.", "Spin–orbit coupling takes the ground state's density of states at the Fermi level from 0.03 to 0.06 per eV per atom."]}, "run_times": {"this_property": ["HSE06 single point with band energies (7 atoms, 108 k-points, bands at 9 k-points): 26 s on 16 vCPUs (AMD EPYC).", "HSE06+SOC single point with band energies (7 atoms, 108 k-points, bands at 3 k-points): 3.2 min on 16 vCPUs (AMD EPYC).", "Together these used 58 vCPU-minutes."]}}